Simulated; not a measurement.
{"formula": "SrNi2Si", "space_group": "R-3m", "property": "relaxed structure and formation energy", "method": {"name": "r²SCAN", "program": "dft", "known_error": "On alloys and other crystals with few anions or none in our tests, it missed measured formation enthalpies by 0.05 eV per atom and volumes by 1.5% on average. Its competing phases and elements may have used any of our builds. Put on one zero, their energies agreed within 0.13 meV per atom in nine of ten, but about one magnetic run in fifty ended in another state."}, "notes": ["A learned potential took the relaxation's first steps, and DFT finished it. No distortion of lower symmetry was looked for, except any that an order of spins or orbitals brings, so the crystal may be unstable against one.", "The hull is built from a list of measured and predicted phases of these elements, in the same method. Most of those were relaxed by a learned potential and then loosely by DFT, which in a few left the potential's cell as it was.", "In our tests the cohesive energies of 22 transition metals missed by 0.4 eV per atom on average, and a compound carries its elements' errors in proportion.", "The states at the Fermi level are averaged over about 0.1 eV.", "The formation energy is relative to fcc Sr (ferromagnetic in r²SCAN, unlike the real metal; the moments lower that metal by about 8 meV per Sr atom), ferromagnetic fcc Ni and diamond Si."], "structure": {"cell": {"a": 4.006, "c": 15.782}, "sites": [["Sr", "3a", 0, 0, 0], ["Ni", "6c", 0, 0, 0.1884], ["Si", "3b", 0, 0, 0.5]], "relaxed_in": "r²SCAN", "before_relaxation": {"source": "a calculated one from the Alexandria database", "space_group": "R-3m", "cell": {"a": 4.033, "c": 15.897}, "sites": [["Sr", "3a", 0, 0, 0], ["Ni", "6c", 0, 0, 0.1896], ["Si", "3b", 0, 0, 0.5]]}}, "values": {"formation_energy_eV_per_atom": -0.495, "energy_above_hull_meV_per_atom": 12, "cohesive_energy_eV_per_atom": 4.44, "band_gap_eV": 0.0, "states_at_fermi_level_per_eV_per_atom": 0.55, "unenhanced_sommerfeld_coefficient_mJ_per_K2_per_mol_of_atoms": 1.3, "density_g_per_cm3": 5.29, "volume_Å3_per_atom": 18.28, "magnetic_order": "none", "dimensions_of_bonding": 3, "is_polar": false, "nearest_neighbours_Å": {"Ni–Si": 2.34, "Sr–Ni": 2.97}, "neighbours": {"Sr": "8 Ni (2 at 2.97 and 6 at 3.25 Å) and 6 Si at 3.50 Å", "Ni": "3 Si at 2.34 Å, 3 Ni at 2.41 Å and 4 Sr (1 at 2.97 and 3 at 3.25 Å)", "Si": "6 Ni at 2.34 Å and 6 Sr at 3.50 Å"}, "lowest_mixture_of_other_formulas": [{"formula": "SrNi5Si3", "space_group": "Cmcm", "share_of_atoms": 0.519, "formation_energy_eV_per_atom": -0.587, "structure_is_from": "Alexandria"}, {"formula": "Sr2Ni2Si", "space_group": "R-3m", "share_of_atoms": 0.385, "formation_energy_eV_per_atom": -0.382, "structure_is_from": "Alexandria"}, {"formula": "Sr2Ni3", "space_group": "P-3m1", "share_of_atoms": 0.096, "formation_energy_eV_per_atom": -0.048, "structure_is_from": "OQMD"}], "energy_above_that_mixture_meV_per_atom": -39}, "notes_on_the_results": {"notes": ["The crystal lies 12 meV per atom above another structure of this formula, one from OQMD in space group Pmmn. That structure has a formation energy of −0.507 eV per atom and 18.4 Å³ per atom, and is listed with 8 atoms in its primitive cell. On its own mesh of k-points, that structure's gap is zero in r²SCAN.", "No lower state came from starting with parallel or opposed spins."]}, "run_times": {"relaxation_and_ground_state": ["The learned potential PET-OMat, first guess at the structure, which DFT may not use (4 atoms): 10 s on 4 vCPUs (AMD EPYC).", "r²SCAN single point, 11 runs: from 6 s (4 atoms, 784 k-points, light settings) to 39 s (8 atoms, 250 k-points, spin-polarised, light settings) on 4 vCPUs (Intel Xeon), summing to 3.3 min.", "r²SCAN relaxation (4 atoms, 675 k-points, 5 steps): 13 s on 4 vCPUs (Intel Xeon).", "r²SCAN relaxation (4 atoms, 4,000 k-points, 6 steps): 20 s on 16 vCPUs (Intel Xeon).", "r²SCAN single point with band energies (4 atoms, 675 k-points, bands at 264 k-points): 20 s on 4 vCPUs (Intel Xeon).", "Together these used 22 vCPU-minutes."]}}